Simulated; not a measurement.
{"material": "amorphous SiO₂/largely crystalline HfO₂ with an oxide layer of 50% Dy and 50% Sr", "family": "dipole layers between amorphous silica and largely crystalline hafnia", "design": {"dopant": "Dy", "codopant": "Sr", "share": 50}, "added_cations_1e14_per_cm2": {"Dy": 3.63, "Sr": 3.63}, "method": "Learned potentials made this structure. NEP89 quenched the two films, and PET-MAD relaxed them, and then, with every mass set to 25 u, melted the middle of the stack at 5000 K, held it at 3200 K for 4.5 ps, cooled it to 1400 K in 9 ps and then to 100 K, and relaxed it. r²SCAN in our DFT code at 500 eV (PAW, Γ point, dipole correction) then relaxed it for up to 12 steps, towards 0.12 eV/Å. Atoms tagged 0 stayed where the potentials put them, and those tagged 2 moved as one body. The undoped stacks' and crystalline oxides' values were calculated beforehand in our DFT code, with the same PAW files. A threshold shift is the vacuum step of a blank, which is the same stack with a layer of HfO₂, less this stack's. The learned potential is poor for open 4f shells, so it melted Y in place of Dy, and only the DFT relaxation tells the two apart. There Dy is trivalent, with its 4f electrons held in the core, so their levels are left out of the gap.", "check_against_measurements": "This method missed its check: for six elements, differences between mean shifts were 0.32 V off, where 0.25 was allowed and predicting no change gives 0.44. That supports a large change's direction, and not its size. The other quantities are unchecked. Measured with Dy alone, in other stacks: about −0.25 V from a 1 nm cap, of which an unknown share reached the interface (Van Elshocht et al., Journal of Vacuum Science and Technology B 27, 209, 2009). Measured with Sr alone, in other stacks: the most negative of five caps of unknown dose (Kirsch et al., Applied Physics Letters, 2008), whose shifts were 0.25 to 0.6 V in size (Sivasubramani et al., VLSI Symposium 2007).", "limits": "There is no silicon channel, gate metal or fixed charge, and the layer was put at the interface by hand. The potentials have no explicit long-range electrostatics. PET-MAD's energies favour large dipoles more than r²SCAN's do, so it probably exaggerates differences between layers. The slab's free faces can set its gap. The melt's height is fixed by an assumed volume for each oxide, which the added thickness mostly repeats.", "note": "This is one small glass. Its step scatters from glass to glass by 0.6 to 1.2 V, depending on the layer, so only the mean of many is a prediction. A state's shares are as our DFT code divides it among the atoms, and another division would give other shares.", "caution": "Some of these results are doubtful; see the notes after them.", "zero_of_the_shifts": "The blank only adds HfO₂ to HfO₂, which should shift nothing, yet its vacuum step lies 0.26 ± 0.05 V from that of the stack with no layer, for an unknown cause. So the zero of these shifts is unsure by about that much, and those from the blank were mostly more negative than the measured ones.", "threshold_shift_of_all_cells_V": {"mean": -0.905, "standard_error": 0.085, "cells": 127, "mean_from_the_stack_with_no_layer": -0.65}, "r2SCAN": {"vacuum_step_hafnia_less_silica_eV": -2.203, "slab_gap_eV": 3.141, "highest_filled_state_shares": {"O": 0.93, "Si": 0.03, "Hf": 0.0, "Sr": 0.03, "Dy": 0.01}, "lowest_empty_state_shares": {"O": 0.4, "Si": 0.0, "Hf": 0.6, "Sr": 0.0, "Dy": 0.0}, "threshold_shift_V": 0.852, "largest_force_left_eV_per_angstrom": 0.061, "dopants": {"Dy": {"effective_coordination_number": 5.26, "oxygen_bond_angstrom": 2.245, "share_of_its_oxygens_on_Si": 0.32, "share_of_its_oxygens_on_Hf": 0.68}, "Sr": {"effective_coordination_number": 5.12, "oxygen_bond_angstrom": 2.504, "share_of_its_oxygens_on_Si": 0.71, "share_of_its_oxygens_on_Hf": 0.29}}, "Si_O_Si_bridges": 43, "oxygens_on_one_Si": 10, "O_O_bonds": 0}, "structure_from_the_learned_potentials": {"cell_angstrom": [10.5, 10.5, 29.0], "elements": "O O O O Si O O Si O Si O Si O O O O O Si Si O O Si Si Si O Si O O O Si O O O Si Si O O O Si O Si O O Si O Si O O Si O O O O O Si O O O O O O Si O Si Si O O O Si O O Si O O Hf O O O O O Hf O Hf Hf O O O Hf Hf O Hf Hf O O Hf Hf O O O O O O O O O Hf O O Hf Hf O O O O O O O Hf O O O Hf Hf Hf O Hf Hf O O O Hf O O O Hf O O O Hf O Hf O Hf O O O O Sr Sr Sr O O O O Dy O Sr Dy O O Dy Dy", "tags": "111010101100111010101010011111110101000001110000000000011001110011110001112212122212112122222111111122121221212212112121112111222212211221112122111111111111111111", "positions_angstrom": [[3.184, 5.244, 11.727], [7.712, 8.16, 9.752], [1.938, 2.408, 12.669], [5.884, 2.443, 5.516], [0.974, 1.652, 11.656], [0.564, 1.267, 5.431], [7.676, 3.086, 12.159], [8.22, 1.629, 8.316], [8.826, 5.875, 9.049], [4.097, 5.09, 10.418], [4.979, 0.571, 7.282], [3.121, 4.092, 7.699], [7.217, 8.064, 12.432], [0.591, 8.885, 10.012], [9.955, 2.082, 12.14], [8.508, 2.124, 5.277], [9.167, 9.515, 11.468], [9.2, 8.319, 5.894], [1.402, 7.867, 9.066], [8.0, 7.351, 5.288], [5.677, 1.04, 9.81], [5.835, 0.018, 8.535], [8.291, 8.143, 11.298], [1.862, 1.843, 8.794], [3.276, 1.653, 5.648], [4.398, 7.676, 9.112], [8.503, 2.118, 9.821], [3.211, 4.936, 9.064], [9.8, 4.289, 10.794], [2.506, 5.544, 13.228], [0.907, 5.526, 13.275], [0.788, 6.387, 9.531], [7.012, 6.582, 7.565], [9.91, 5.807, 10.233], [3.934, 6.487, 6.186], [2.921, 8.044, 9.648], [9.583, 1.3, 7.513], [5.411, 6.386, 5.492], [4.66, 1.943, 6.466], [0.157, 7.94, 5.244], [6.974, 6.236, 5.963], [1.196, 0.074, 11.89], [3.254, 1.838, 9.64], [8.924, 2.935, 11.165], [1.915, 0.639, 7.702], [9.534, 1.0, 5.91], [1.792, 3.168, 7.831], [2.84, 7.321, 5.327], [8.152, 7.243, 8.525], [7.395, 0.229, 8.128], [2.162, 9.77, 5.441], [4.149, 7.168, 7.628], [7.429, 4.682, 5.645], [3.195, 5.057, 6.411], [1.643, 8.293, 5.824], [4.616, 9.029, 14.485], [4.957, 6.492, 10.104], [9.048, 9.944, 5.642], [7.467, 2.858, 7.558], [9.322, 6.827, 11.382], [4.96, 3.696, 10.508], [4.368, 7.402, 14.721], [4.41, 3.12, 7.555], [1.981, 0.748, 6.056], [4.601, 2.085, 10.511], [0.818, 1.865, 10.018], [5.31, 9.052, 9.054], [4.523, 1.557, 12.014], [7.337, 3.072, 5.95], [9.196, 7.953, 7.496], [1.437, 8.235, 7.421], [0.283, 9.255, 11.602], [9.629, 6.049, 18.517], [0.479, 8.599, 20.114], [2.244, 0.537, 23.328], [0.492, 6.935, 23.752], [6.376, 0.698, 14.017], [2.248, 9.783, 21.744], [7.701, 0.543, 19.413], [5.745, 9.791, 21.74], [9.243, 0.538, 23.326], [5.745, 7.264, 21.941], [9.251, 9.752, 19.647], [5.744, 0.54, 23.324], [5.775, 6.073, 17.888], [9.176, 8.649, 18.018], [5.744, 2.014, 21.934], [7.357, 2.099, 18.168], [7.496, 8.377, 22.224], [7.495, 4.495, 23.697], [5.744, 5.79, 23.329], [0.496, 3.123, 22.226], [3.996, 4.494, 23.7], [0.561, 3.664, 20.016], [7.59, 7.197, 18.147], [0.726, 2.221, 18.094], [7.387, 3.312, 20.057], [4.087, 5.891, 19.886], [7.367, 1.478, 16.332], [5.81, 3.484, 17.836], [0.495, 4.493, 23.697], [9.245, 7.259, 21.931], [0.21, 0.576, 19.249], [7.498, 6.937, 23.751], [6.031, 8.758, 17.88], [7.495, 3.127, 22.223], [2.245, 7.256, 21.938], [7.481, 5.812, 19.731], [3.993, 8.375, 22.228], [9.126, 4.507, 19.624], [7.495, 9.745, 23.699], [0.493, 9.743, 23.694], [7.483, 8.567, 20.11], [2.245, 2.006, 21.936], [2.36, 3.572, 17.91], [3.992, 9.028, 19.925], [3.992, 6.936, 23.756], [5.738, 4.774, 19.552], [9.246, 2.009, 21.936], [7.963, 6.634, 16.358], [4.066, 3.316, 19.972], [2.435, 4.69, 19.633], [3.994, 3.126, 22.226], [7.335, 2.504, 14.067], [5.748, 3.482, 14.452], [2.046, 9.922, 19.564], [2.244, 5.786, 23.329], [5.744, 4.542, 21.742], [3.994, 1.686, 23.752], [3.996, 9.744, 23.701], [3.997, 2.298, 17.843], [7.494, 1.688, 23.749], [9.242, 9.787, 21.741], [5.651, 6.493, 14.625], [5.917, 9.841, 19.563], [9.246, 4.536, 21.74], [0.494, 1.684, 23.755], [1.903, 6.256, 18.558], [0.432, 7.46, 17.798], [2.006, 8.874, 17.92], [9.244, 5.789, 23.323], [9.221, 3.013, 18.199], [0.496, 8.372, 22.223], [2.247, 4.535, 21.744], [5.426, 0.911, 18.384], [4.082, 1.513, 16.006], [0.393, 7.417, 15.917], [0.411, 3.441, 14.429], [1.834, 8.913, 14.822], [9.428, 6.777, 14.062], [0.697, 1.858, 16.275], [2.591, 1.129, 18.692], [0.527, 8.372, 12.903], [2.993, 4.4, 14.278], [3.87, 2.512, 13.887], [3.573, 7.38, 16.128], [5.551, 9.749, 12.315], [5.729, 10.478, 15.913], [8.415, 3.95, 14.934], [3.182, 7.019, 13.617], [3.906, 7.384, 18.194], [6.541, 5.068, 15.857]]}, "structure_after_r2SCAN": {"cell_angstrom": [10.5, 10.5, 29.0], "elements": "O O O O Si O O Si O Si O Si O O O O O Si Si O O Si Si Si O Si O O O Si O O O Si Si O O O Si O Si O O Si O Si O O Si O O O O O Si O O O O O O Si O Si Si O O O Si O O Si O O Hf O O O O O Hf O Hf Hf O O O Hf Hf O Hf Hf O O Hf Hf O O O O O O O O O Hf O O Hf Hf O O O O O O O Hf O O O Hf Hf Hf O Hf Hf O O O Hf O O O Hf O O O Hf O Hf O Hf O O O O Sr Sr Sr O O O O Dy O Sr Dy O O Dy Dy", "tags": "111010101100111010101010011111110101000001110000000000011001110011110001112212122212112122222111111122121221212212112121112111222212211221112122111111111111111111", "positions_angstrom": [[3.389, 5.179, 11.717], [7.699, 8.175, 9.738], [1.931, 2.601, 12.565], [5.884, 2.443, 5.516], [0.951, 1.785, 11.626], [0.564, 1.267, 5.431], [7.674, 3.33, 11.976], [8.22, 1.629, 8.316], [8.859, 5.893, 9.034], [4.207, 5.088, 10.345], [4.979, 0.571, 7.282], [3.121, 4.092, 7.699], [7.399, 8.2, 12.446], [0.706, 9.044, 9.914], [9.923, 2.195, 12.115], [8.508, 2.124, 5.277], [9.228, 9.634, 11.289], [9.2, 8.319, 5.894], [1.464, 7.927, 9.044], [8.0, 7.351, 5.288], [5.676, 1.024, 9.819], [5.835, 0.018, 8.535], [8.381, 8.228, 11.234], [1.862, 1.843, 8.794], [3.276, 1.653, 5.648], [4.434, 7.677, 9.099], [8.524, 2.128, 9.806], [3.223, 4.944, 9.061], [9.909, 4.337, 10.711], [2.58, 5.735, 13.068], [0.992, 5.691, 12.958], [0.838, 6.469, 9.5], [7.012, 6.582, 7.565], [9.98, 5.865, 10.185], [3.934, 6.487, 6.186], [2.974, 8.055, 9.657], [9.583, 1.3, 7.513], [5.411, 6.386, 5.492], [4.66, 1.943, 6.466], [0.157, 7.94, 5.244], [6.974, 6.236, 5.963], [1.205, 0.22, 11.904], [3.251, 1.84, 9.642], [8.95, 3.049, 11.072], [1.915, 0.639, 7.702], [9.534, 1.0, 5.91], [1.792, 3.168, 7.831], [2.84, 7.321, 5.327], [8.152, 7.243, 8.525], [7.395, 0.229, 8.128], [2.162, 9.77, 5.441], [4.149, 7.168, 7.628], [7.429, 4.682, 5.645], [3.195, 5.057, 6.411], [1.643, 8.293, 5.824], [4.739, 9.254, 14.128], [5.043, 6.49, 10.045], [9.048, 9.944, 5.642], [7.467, 2.858, 7.558], [9.395, 6.916, 11.297], [5.066, 3.697, 10.356], [4.487, 7.624, 14.344], [4.41, 3.12, 7.555], [1.981, 0.748, 6.056], [4.617, 2.126, 10.462], [0.794, 1.911, 9.99], [5.336, 9.054, 9.042], [4.542, 1.675, 11.988], [7.337, 3.072, 5.95], [9.196, 7.953, 7.496], [1.437, 8.235, 7.421], [0.339, 9.4, 11.473], [9.894, 6.353, 18.096], [0.758, 8.892, 19.683], [2.532, 0.854, 22.891], [0.779, 7.252, 23.316], [6.721, 0.801, 13.72], [2.535, 10.1, 21.307], [7.998, 0.834, 18.959], [6.032, 10.108, 21.304], [9.531, 0.855, 22.889], [6.032, 7.581, 21.504], [9.534, 10.048, 19.211], [6.032, 0.858, 22.888], [6.029, 6.392, 17.514], [9.451, 8.949, 17.586], [6.032, 2.331, 21.498], [7.625, 2.404, 17.75], [7.783, 8.694, 21.787], [7.782, 4.812, 23.261], [6.031, 6.107, 22.892], [0.783, 3.44, 21.789], [4.283, 4.811, 23.264], [0.839, 3.964, 19.598], [7.872, 7.486, 17.74], [1.017, 2.494, 17.708], [7.674, 3.61, 19.627], [4.358, 6.176, 19.491], [7.588, 1.714, 15.956], [6.07, 3.79, 17.415], [0.782, 4.81, 23.261], [9.532, 7.576, 21.495], [0.497, 0.864, 18.847], [7.785, 7.254, 23.314], [6.305, 9.076, 17.451], [7.783, 3.444, 21.787], [2.532, 7.573, 21.501], [7.765, 6.098, 19.314], [4.281, 8.692, 21.791], [9.41, 4.799, 19.184], [7.782, 10.062, 23.262], [0.78, 10.06, 23.258], [7.771, 8.864, 19.681], [2.532, 2.323, 21.5], [2.633, 3.862, 17.492], [4.281, 9.327, 19.514], [4.28, 7.253, 23.319], [6.012, 5.076, 19.136], [9.533, 2.326, 21.5], [8.155, 6.895, 15.96], [4.354, 3.614, 19.554], [2.711, 4.981, 19.207], [4.281, 3.444, 21.789], [7.445, 2.696, 13.875], [5.831, 3.63, 14.277], [2.331, 10.224, 19.144], [2.531, 6.104, 22.893], [6.031, 4.859, 21.306], [4.281, 2.003, 23.315], [4.283, 10.061, 23.264], [4.274, 2.587, 17.465], [7.781, 2.005, 23.313], [9.529, 10.104, 21.304], [5.73, 6.672, 14.177], [6.207, 10.144, 19.137], [9.533, 4.853, 21.303], [0.782, 2.001, 23.319], [2.184, 6.566, 18.191], [0.727, 7.765, 17.425], [2.3, 9.198, 17.501], [9.532, 6.106, 22.887], [9.508, 3.304, 17.762], [0.783, 8.689, 21.786], [2.534, 4.852, 21.308], [5.7, 1.236, 18.038], [4.283, 1.686, 15.689], [0.67, 7.675, 15.568], [0.446, 3.715, 14.237], [2.008, 9.274, 14.447], [9.559, 6.976, 13.873], [1.003, 2.022, 15.919], [2.874, 1.453, 18.354], [0.596, 8.485, 12.732], [2.983, 4.683, 14.249], [3.873, 2.811, 13.735], [3.783, 7.594, 15.789], [5.809, 9.956, 12.038], [5.919, 10.653, 15.549], [8.503, 4.209, 14.69], [3.245, 7.242, 13.304], [4.175, 7.682, 17.825], [6.657, 5.353, 15.493]]}, "notes_on_the_results": {"known_limit": "Where our DFT code holds a lanthanide's 4f shell in the core, it uses pslibrary's PAW files with an added f projector. That projector was set by agreement with VASP, so a repeat in VASP isn't wholly independent. "}, "run_times": ["melt and quench of 2 cells with the learned potential PET-MAD, 64 runs (162 atoms): 2,756 to 5,917 s each on 4 vCPUs (AMD EPYC, Intel Xeon).", "r²SCAN relaxation in our DFT code, 128 runs (162 atoms): 117 to 657 s each on 16 vCPUs (AMD EPYC, Intel Xeon).", "HSE06 single point in our DFT code, 3 runs (162 atoms): 577 to 1,061 s each on 16 vCPUs (AMD EPYC, Intel Xeon)."]}